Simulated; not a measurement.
{"formula": "FeRh2Cu", "space_group": "P4/mmm", "property": "Bader charges", "method": {"name": "r²SCAN, with Bader's analysis of the density", "program": "our DFT code", "known_error": "In our tests on over 100 crystals, our DFT code's and VASP's mean charges of an element differed by 0.01 e in the median, and by about 0.3 e at most, in perchlorates, where our DFT code's match a calculation with all the electrons."}, "notes": ["A Bader charge is not an oxidation state: in a salt it's usually smaller, and in an alloy it also counts how the atoms share the space.", "Our own script averages the atoms' charges, and gives any maximum of the density on a bond between two like atoms of a non-metal or metalloid to those atoms.", "Electrons between the atoms, as in an electride, count as an atom's unless the density has a maximum there.", "The remaining notes are on the crystal's structure and ground state.", "r²SCAN puts the magnetic metals Cr, Fe and Co too low in energy beside many of their compounds, so one that has been made can seem unstable, most of all where that element is among its competing phases.", "r²SCAN can give a metal moments that are too large, or that the real one lacks, and can choose the wrong order."], "caution": "The crystal's structure or ground state is in some doubt; see the notes after the results.", "structure": {"cell": {"a": 2.999, "c": 5.799}, "sites": [["Fe", "1a", 0, 0, 0], ["Rh", "2h", 0.5, 0.5, 0.2492], ["Cu", "1b", 0, 0, 0.5]], "relaxed_in": "r²SCAN", "starting_structure": "a calculated one from the Alexandria database"}, "values": {"mean_charges_e": {"Fe": 0.73, "Rh": -0.45, "Cu": 0.16}, "mean_basin_volumes_Å3": {"Fe": 9.9, "Rh": 15.8, "Cu": 10.7}}, "ground_state": {"method": "r²SCAN", "program": "our DFT code", "energy_above_hull_meV_per_atom": 44, "magnetic_order": "antiferromagnetic"}, "notes_on_the_results": {"notes": ["The remaining notes are on the crystal's structure and ground state.", "The ground state leaves out spin–orbit coupling, which is strong on Rh, and can change or remove the moments, and with them the order and any gap."]}, "run_times": {"this_property": ["Our DFT code, r²SCAN single point with Bader charges (16 atoms, 968 k-points, spin-polarised): 55 s on 16 vCPUs (AMD EPYC)."]}}